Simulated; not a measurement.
{"formula": "Rb3Pa2PuO9", "space_group": "P-3m1", "property": "band gap", "method": {"name": "HSE06, without phonons or spin–orbit coupling", "program": "dft", "known_error": "We have no test on such magnets, and in our tests on four magnetic dioxides of actinides HSE06 missed the measured gap by 0.3 eV on average."}, "notes": ["The least direct gap is taken within one spin.", "HSE06 with spin–orbit coupling isn't set up here for magnets.", "Spin–orbit coupling, which is left out, splits a partly filled f shell, and may change this gap markedly.", "The remaining notes are on the crystal's structure and ground state.", "Few compounds of Pa have been made, so a missing competing phase is likelier than usual.", "A partly filled 5f shell has several states in r²SCAN, and a calculation can end in one that is up to 0.1 eV per atom above the lowest, with another gap and another ranking of the magnetic orders.", "r²SCAN puts the filled 5f levels of plutonium too high and the empty ones too low, so the real gap may be much wider than r²SCAN's, as it was by 1.5 to 2 eV in our tests of three dioxides.", "r²SCAN can choose the wrong magnetic order, or give one to a crystal that really has none."], "caution": "The crystal's structure or ground state is in some doubt; see the notes after the results.", "structure": {"cell": {"a": 6.156, "c": 7.529}, "sites": [["Rb", "1a", 0, 0, 0], ["Rb", "2d", "1/3", "2/3", 0.3347], ["Pa", "2d", "1/3", "2/3", 0.8307], ["Pu", "1b", 0, 0, 0.5], ["O", "3e", 0.5, 0, 0], ["O", "6i", 0.1653, 0.8347, 0.6645]], "relaxed_in": "r²SCAN", "starting_structure": "a calculated one from the Alexandria database"}, "values": {"band_gap_eV": 2.86, "gap_type": "indirect, but nearly direct", "valence_top_at": "M", "conduction_bottom_at": "K", "least_direct_gap_eV": 2.88, "least_direct_gap_at": "M", "band_gap_with_spin_orbit_eV": null}, "ground_state": {"method": "r²SCAN", "program": "dft", "energy_above_hull_meV_per_atom": 17, "band_gap_eV": 1.08, "band_gap_with_spin_orbit_eV": 1.09, "magnetic_order": "ferromagnetic", "kind_of_order_is_decided_in_this_method": false}, "notes_on_the_results": {"notes": ["Both edges belong to the majority spin.", "The remaining notes are on the crystal's structure and ground state.", "The ground state's moments on plutonium are the spins alone, without the orbital moments that spin–orbit coupling brings. The real moments on plutonium, and their order, may be quite different, or they may vanish.", "The magnetic order is undecided, since the states that were compared may fill their orbitals differently."]}, "run_times": {"this_property": ["HSE06 single point with band energies, 2 runs (15 atoms, 36 k-points, bands at 3 k-points, spin-polarised): 2.6 to 11 min each on 16 vCPUs (Intel Xeon).", "PBEsol+U single point, 3 runs (15 atoms, 18 k-points, spin-polarised): 14 to 45 s each on 4 vCPUs (Intel Xeon), summing to 83 s.", "PBEsol+U search for the lowest filling of the orbitals (15 atoms, 18 k-points, spin-polarised, light settings): 6.7 min on 4 vCPUs (Intel Xeon).", "Together these used 4.1 vCPU-hours."]}}